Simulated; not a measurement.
{"material": "amorphous SiO₂/largely crystalline HfO₂ with an oxide layer of 75% Lu and 25% Ti", "family": "dipole layers between amorphous silica and largely crystalline hafnia", "design": {"dopant": "Lu", "codopant": "Ti", "share": 25}, "added_cations_1e14_per_cm2": {"Lu": 5.44, "Ti": 1.81}, "method": "Learned potentials made this structure. NEP89 quenched the two films, and PET-MAD relaxed them, and then, with every mass set to 25 u, melted the middle of the stack at 5000 K, held it at 3200 K for 4.5 ps, cooled it to 1400 K in 9 ps and then to 100 K, and relaxed it. r²SCAN at 500 eV (PAW, Γ point, dipole correction) then relaxed it for up to 12 steps, towards 0.12 eV/Å. Atoms tagged 0 stayed where the potentials put them, and those tagged 2 moved as one body. The undoped stacks' and crystalline oxides' values were calculated beforehand in the DFT code, with the same PAW files. A threshold shift is the vacuum step of a blank, which is the same stack with a layer of HfO₂, less this stack's.", "check_against_measurements": "This method missed its check: for six elements, differences between mean shifts were 0.32 V off, where 0.25 was allowed and predicting no change gives 0.44. That supports a large change's direction, and not its size. The other quantities are unchecked. No measured shift was compared for Lu. Measured with Ti alone, in other stacks: about +0.25 V for 1 nm of its oxide (Maeng et al., Applied Physics Letters 96, 082905, 2010).", "limits": "There is no silicon channel, gate metal or fixed charge, and the layer was put at the interface by hand. The potentials have no explicit long-range electrostatics. PET-MAD's energies favour large dipoles more than r²SCAN's do, so it probably exaggerates differences between layers. The slab's free faces can set its gap. The melt's height is fixed by an assumed volume for each oxide, which the added thickness mostly repeats.", "note": "This is one small glass. Its step scatters from glass to glass by 0.6 to 1.2 V, depending on the layer, so only the mean of many is a prediction. A state's shares are as the DFT code divides it among the atoms, and another division would give other shares.", "zero_of_the_shifts": "The blank only adds HfO₂ to HfO₂, which should shift nothing, yet its vacuum step lies 0.26 ± 0.05 V from that of the stack with no layer, for an unknown cause. So the zero of these shifts is unsure by about that much, and those from the blank were mostly more negative than the measured ones. This layer's mean shift is negative from the blank and positive from the stack with no layer, so the calculation doesn't show which way it moves a threshold.", "threshold_shift_of_all_cells_V": {"mean": -0.221, "standard_error": 0.071, "cells": 128, "mean_from_the_stack_with_no_layer": 0.044}, "r2SCAN": {"vacuum_step_hafnia_less_silica_eV": -1.602, "slab_gap_eV": 3.54, "highest_filled_state_shares": {"Si": 0.02, "O": 0.94, "Hf": 0.0, "Lu": 0.03, "Ti": 0.01}, "lowest_empty_state_shares": {"Si": 0.01, "O": 0.2, "Hf": 0.01, "Lu": 0.04, "Ti": 0.75}, "threshold_shift_V": -0.193, "largest_force_left_eV_per_angstrom": 0.052, "dopants": {"Lu": {"effective_coordination_number": 5.53, "oxygen_bond_angstrom": 2.227, "share_of_its_oxygens_on_Si": 0.5, "share_of_its_oxygens_on_Hf": 0.46}, "Ti": {"effective_coordination_number": 4.01, "oxygen_bond_angstrom": 1.853, "share_of_its_oxygens_on_Si": 0.38, "share_of_its_oxygens_on_Hf": 0.25}}, "Si_O_Si_bridges": 41, "oxygens_on_one_Si": 14, "O_O_bonds": 0}, "structure_from_the_learned_potentials": {"cell_angstrom": [10.5, 10.5, 29.0], "elements": "Si O O Si O O Si O O O O O O O O O O O Si Si O Si O O O O Si Si O O Si O O Si Si O Si O Si Si O O O O Si Si O O O O O O O Si Si O O O Si Si Si O O Si O O O Si O O O Si O O O O Hf O O O O Hf O O O O Hf O O O O O O Hf O Hf O O Hf O O O O Hf Hf Hf Hf Hf O Hf Hf Hf Hf O Hf Hf Hf O Hf O O O O Hf O Hf O O O O O O O O O O Hf O O Hf O Hf O O Lu O O Lu Lu Ti Ti O O O Lu O O O O O O O Lu Lu O", "tags": "001001101000110110010000100110111011001001111000011011011100100101110101111211211112112222121222212212221121211121221122111221112212122211222112111111111111111111111", "positions_angstrom": [[9.808, 4.388, 6.075], [6.827, 3.411, 7.868], [9.772, 9.468, 12.04], [0.954, 9.727, 6.522], [6.502, 7.398, 5.526], [4.824, 6.599, 9.978], [2.907, 4.453, 9.188], [2.878, 5.903, 8.431], [8.617, 7.591, 9.884], [0.759, 0.532, 5.536], [5.803, 4.938, 6.078], [9.678, 7.114, 7.53], [4.984, 5.398, 12.365], [5.904, 9.834, 10.226], [9.866, 4.404, 7.689], [3.111, 8.393, 9.317], [4.48, 2.753, 17.904], [4.779, 7.23, 7.363], [6.358, 0.833, 6.51], [10.228, 1.933, 13.68], [8.28, 4.0, 5.68], [10.03, 7.358, 5.967], [0.396, 3.266, 5.582], [7.738, 0.859, 7.409], [6.404, 4.252, 10.346], [0.888, 8.255, 5.841], [6.811, 3.658, 6.272], [10.01, 6.912, 10.621], [1.993, 9.707, 11.488], [4.859, 0.7, 7.226], [10.415, 4.117, 9.167], [2.992, 7.252, 11.704], [0.954, 2.584, 14.542], [3.263, 0.778, 7.66], [5.802, 3.336, 9.138], [3.083, 4.77, 10.772], [3.914, 7.117, 8.706], [10.159, 9.804, 7.544], [4.885, 0.568, 10.226], [6.037, 6.415, 6.721], [4.265, 3.652, 8.687], [8.979, 2.736, 13.045], [5.915, 1.863, 9.852], [1.502, 3.697, 9.015], [3.986, 6.026, 11.272], [0.844, 1.93, 6.387], [7.196, 6.24, 7.88], [6.655, 10.052, 5.529], [10.175, 5.834, 5.4], [8.011, 0.181, 18.043], [10.344, 5.534, 9.937], [2.39, 1.992, 6.95], [0.758, 7.847, 10.28], [0.642, 10.128, 12.435], [7.415, 8.677, 5.923], [0.45, 1.254, 12.368], [9.484, 3.153, 9.996], [3.534, 0.77, 9.261], [9.21, 0.554, 8.056], [8.287, 7.394, 8.298], [0.988, 3.12, 16.085], [6.299, 2.237, 5.665], [8.869, 8.301, 5.279], [2.234, 8.302, 10.691], [10.222, 1.77, 7.587], [7.547, 5.41, 12.335], [4.235, 0.718, 11.696], [6.295, 4.482, 11.995], [7.6, 8.695, 7.566], [8.812, 0.435, 9.67], [2.43, 9.941, 7.19], [8.282, 6.644, 13.065], [9.898, 2.684, 19.494], [8.062, 2.867, 17.846], [4.633, 5.316, 18.052], [6.273, 9.035, 23.71], [6.286, 3.837, 17.689], [2.411, 7.664, 18.854], [2.775, 9.038, 23.712], [7.339, 8.011, 12.925], [9.689, 0.264, 20.062], [9.554, 9.328, 18.564], [9.485, 0.976, 14.782], [4.52, 6.632, 21.707], [6.3, 0.308, 20.091], [9.861, 7.945, 19.983], [4.518, 2.634, 23.284], [9.771, 6.596, 23.668], [1.022, 9.357, 21.898], [2.771, 3.783, 23.721], [7.724, 8.179, 18.35], [6.269, 1.341, 23.654], [7.711, 5.402, 17.839], [2.772, 10.472, 22.178], [1.014, 1.386, 21.699], [6.274, 10.472, 22.182], [4.517, 1.382, 21.698], [6.113, 3.021, 15.879], [9.773, 10.476, 22.184], [9.773, 9.04, 23.716], [9.611, 5.274, 20.113], [4.522, 9.355, 21.892], [8.022, 1.385, 21.702], [4.523, 7.888, 23.288], [0.958, 1.427, 19.436], [8.0, 1.617, 19.529], [1.019, 2.634, 23.288], [2.967, 4.116, 18.316], [6.266, 3.783, 23.711], [0.882, 6.5, 19.52], [8.171, 6.634, 19.583], [9.567, 4.276, 18.112], [8.024, 7.888, 23.289], [4.9, 8.334, 18.383], [6.27, 5.223, 22.187], [2.77, 5.224, 22.194], [4.484, 6.687, 19.505], [6.286, 5.954, 20.067], [1.022, 7.89, 23.293], [9.77, 1.344, 23.659], [4.7, 9.248, 13.708], [2.958, 0.104, 19.958], [10.226, 4.104, 16.254], [9.772, 5.226, 22.195], [8.025, 6.634, 21.706], [3.064, 9.494, 18.249], [2.496, 3.646, 16.382], [0.965, 10.113, 18.345], [8.022, 4.108, 21.901], [8.026, 9.357, 21.896], [2.868, 5.469, 20.059], [2.772, 6.595, 23.665], [1.076, 4.718, 18.492], [2.768, 1.341, 23.649], [1.021, 4.11, 21.906], [6.275, 6.592, 23.659], [6.41, 9.546, 17.417], [6.186, 0.269, 15.566], [4.517, 4.105, 21.896], [8.02, 2.637, 23.288], [9.769, 3.785, 23.721], [4.676, 1.526, 19.608], [2.652, 2.577, 19.585], [1.018, 6.637, 21.711], [8.163, 2.16, 11.078], [1.458, 9.933, 13.859], [7.164, 0.173, 12.986], [8.599, 7.146, 16.378], [7.792, 9.4, 11.185], [6.419, 9.362, 14.144], [3.413, 10.484, 13.146], [9.913, 6.488, 17.985], [6.833, 8.374, 15.796], [3.609, 1.329, 14.175], [4.367, 1.512, 16.105], [4.812, 0.29, 17.938], [9.636, 6.813, 12.158], [9.844, 8.925, 16.593], [6.468, 3.012, 12.608], [8.685, 6.316, 14.546], [0.803, 1.874, 17.181], [6.287, 2.852, 19.601], [7.332, 1.949, 14.379], [0.683, 10.457, 15.918], [2.804, 10.242, 16.444]]}, "structure_after_r2SCAN": {"cell_angstrom": [10.5, 10.5, 29.0], "elements": "Si O O Si O O Si O O O O O O O O O O O Si Si O Si O O O O Si Si O O Si O O Si Si O Si O Si Si O O O O Si Si O O O O O O O Si Si O O O Si Si Si O O Si O O O Si O O O Si O O O O Hf O O O O Hf O O O O Hf O O O O O O Hf O Hf O O Hf O O O O Hf Hf Hf Hf Hf O Hf Hf Hf Hf O Hf Hf Hf O Hf O O O O Hf O Hf O O O O O O O O O O Hf O O Hf O Hf O O Lu O O Lu Lu Ti Ti O O O Lu O O O O O O O Lu Lu O", "tags": "001001101000110110010000100110111011001001111000011011011100100101110101111211211112112222121222212212221121211121221122111221112212122211222112111111111111111111111", "positions_angstrom": [[9.808, 4.388, 6.075], [6.827, 3.411, 7.868], [9.922, 9.648, 12.018], [0.954, 9.727, 6.522], [6.502, 7.398, 5.526], [4.815, 6.601, 9.98], [2.908, 4.458, 9.194], [2.878, 5.903, 8.431], [8.657, 7.606, 9.872], [0.759, 0.532, 5.536], [5.803, 4.938, 6.078], [9.678, 7.114, 7.53], [4.973, 5.447, 12.366], [5.965, 9.867, 10.195], [9.866, 4.404, 7.689], [3.143, 8.415, 9.278], [4.879, 3.29, 17.602], [4.779, 7.23, 7.363], [6.358, 0.833, 6.51], [10.542, 2.302, 13.39], [8.28, 4.0, 5.68], [10.03, 7.358, 5.967], [0.396, 3.266, 5.582], [7.738, 0.859, 7.409], [6.393, 4.306, 10.315], [0.888, 8.255, 5.841], [6.811, 3.658, 6.272], [10.054, 6.924, 10.6], [2.077, 9.793, 11.334], [4.859, 0.7, 7.226], [10.423, 4.108, 9.16], [2.984, 7.301, 11.686], [1.278, 3.049, 14.152], [3.263, 0.778, 7.66], [5.803, 3.368, 9.124], [3.073, 4.791, 10.776], [3.914, 7.117, 8.706], [10.159, 9.804, 7.544], [4.942, 0.595, 10.168], [6.037, 6.415, 6.721], [4.265, 3.652, 8.687], [9.244, 3.053, 12.804], [5.956, 1.896, 9.818], [1.509, 3.696, 9.012], [3.96, 6.056, 11.275], [0.844, 1.93, 6.387], [7.196, 6.24, 7.88], [6.655, 10.052, 5.529], [10.175, 5.834, 5.4], [8.413, 0.709, 17.708], [10.342, 5.505, 9.986], [2.39, 1.992, 6.95], [0.792, 7.855, 10.217], [0.807, 10.328, 12.283], [7.415, 8.677, 5.923], [0.696, 1.457, 12.154], [9.484, 3.106, 9.921], [3.561, 0.776, 9.253], [9.21, 0.554, 8.056], [8.287, 7.394, 8.298], [1.409, 3.586, 15.69], [6.299, 2.237, 5.665], [8.869, 8.301, 5.279], [2.257, 8.346, 10.64], [10.222, 1.77, 7.587], [7.507, 5.723, 12.132], [4.327, 0.855, 11.63], [6.338, 4.654, 11.938], [7.6, 8.695, 7.566], [8.841, 0.441, 9.65], [2.43, 9.941, 7.19], [8.301, 6.833, 12.987], [10.314, 3.194, 19.114], [8.462, 3.382, 17.476], [5.029, 5.846, 17.688], [6.681, 9.568, 23.363], [6.681, 4.364, 17.377], [2.823, 8.139, 18.512], [3.183, 9.57, 23.365], [7.482, 8.274, 12.88], [10.084, 0.788, 19.731], [9.932, 9.835, 18.269], [9.864, 1.412, 14.595], [4.928, 7.165, 21.36], [6.698, 0.809, 19.717], [10.282, 8.434, 19.642], [4.926, 3.167, 22.936], [10.179, 7.129, 23.321], [1.43, 9.889, 21.551], [3.179, 4.315, 23.374], [8.108, 8.701, 18.097], [6.677, 1.874, 23.307], [8.112, 5.916, 17.527], [3.18, 11.004, 21.831], [1.422, 1.919, 21.352], [6.682, 11.005, 21.834], [4.925, 1.914, 21.351], [6.459, 3.507, 15.601], [10.181, 11.009, 21.837], [10.181, 9.572, 23.369], [10.029, 5.77, 19.771], [4.93, 9.887, 21.545], [8.43, 1.918, 21.355], [4.931, 8.421, 22.941], [1.372, 1.939, 19.103], [8.418, 2.15, 19.174], [1.427, 3.167, 22.941], [3.363, 4.64, 17.929], [6.674, 4.316, 23.364], [1.289, 6.996, 19.176], [8.574, 7.118, 19.258], [9.989, 4.786, 17.733], [8.432, 8.421, 22.942], [5.298, 8.868, 18.151], [6.678, 5.755, 21.84], [3.178, 5.756, 21.847], [4.883, 7.178, 19.173], [6.684, 6.42, 19.728], [1.43, 8.423, 22.946], [10.178, 1.876, 23.312], [4.934, 9.585, 13.685], [3.334, 0.637, 19.639], [10.674, 4.597, 15.897], [10.18, 5.759, 21.848], [8.433, 7.167, 21.359], [3.445, 9.975, 17.944], [2.926, 4.102, 15.986], [1.356, 10.612, 18.034], [8.43, 4.641, 21.554], [8.434, 9.89, 21.549], [3.275, 5.963, 19.713], [3.18, 7.128, 23.318], [1.486, 5.239, 18.12], [3.176, 1.874, 23.302], [1.429, 4.642, 21.559], [6.683, 7.125, 23.312], [6.771, 10.084, 17.214], [6.51, 0.75, 15.331], [4.925, 4.638, 21.549], [8.428, 3.169, 22.941], [10.177, 4.318, 23.374], [5.056, 2.054, 19.276], [3.034, 3.11, 19.221], [1.426, 7.17, 21.364], [8.113, 2.238, 11.07], [1.671, 10.186, 13.699], [7.449, 0.508, 12.741], [8.922, 7.637, 16.099], [7.945, 9.523, 11.069], [6.669, 9.766, 13.976], [3.567, 10.74, 13.133], [10.306, 6.976, 17.642], [7.171, 8.881, 15.62], [3.728, 1.708, 13.993], [4.699, 2.043, 15.794], [5.133, 0.82, 17.627], [9.708, 6.943, 12.154], [10.198, 9.4, 16.31], [6.653, 3.24, 12.619], [8.593, 6.433, 14.48], [1.256, 2.369, 16.822], [6.701, 3.36, 19.26], [7.743, 2.32, 14.31], [1.059, 10.901, 15.688], [3.193, 10.6, 16.12]]}, "run_times": ["melt and quench of 2 cells with the learned potential PET-MAD, 64 runs (165 atoms): 2,186 to 5,502 s each on 4 vCPUs (AMD EPYC, Intel Xeon).", "r²SCAN relaxation, 128 runs (165 atoms): 105 to 862 s each on 16 vCPUs (AMD EPYC, Intel Xeon).", "HSE06 single point, 4 runs (165 atoms): 472 to 562 s each on 16 vCPUs (AMD EPYC)."]}